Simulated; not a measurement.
{"formula": "Bi4O4Se3", "space_group": "Amm2", "property": "surface energy and band edges", "of": {"face": "(1 1 3)", "terminations": ["Bi, with O at 0.11 Å beneath it as cut", "BiO, with Se at 0.32 Å beneath it as cut"]}, "method": {"name": "r²SCAN on a slab", "program": "dft"}, "notes": ["The cut breaks 8.9 Bi–Se (3.10 to 3.34 Å), 7.6 Bi–O (2.25 to 2.40 Å) and 1.3 Se–Se (3.06 Å) bonds per nm², for the two new faces together.", "The slab's two sides differ, so its energy and stress are their means, and any pair of numbers is in the order of the terminations.", "The slab is bare and stoichiometric. A learned potential (PET-OMat) chose its cut.", "The values leave out spin–orbit coupling.", "The remaining notes are on the crystal's structure and ground state.", "The ground state's two gaps alone don't show whether spin–orbit coupling has inverted the bands.", "Without spin–orbit coupling, the gap in r²SCAN of a compound of Pb, Bi or Po can be far wider than the real one, as it is in PbTe and Bi₂Te₃.", "With spin–orbit coupling a gap in r²SCAN is usually too narrow, unless the bands are inverted, so it needn't be nearer the real one than the gap without."], "caution": "Some of these results are doubtful; see the notes after them.", "structure": {"cell": {"a": 8.379, "b": 3.923, "c": 13.282}, "sites": [["Bi", "2a", 0, 0, 0], ["Bi", "2b", 0.5, 0, 0.0165], ["Bi", "4c", 0.2324, 0, 0.6879], ["O", "2a", 0, 0, 0.5824], ["O", "2b", 0.5, 0, 0.612], ["O", "4c", 0.2402, 0, 0.0848], ["Se", "2a", 0, 0, 0.2969], ["Se", "4c", 0.3542, 0, 0.3516]], "relaxed_in": "r²SCAN", "starting_structure": "a calculated one, made by putting other elements into a structure from the Materials Project or the Crystallography Open Database and relaxing it with the learned potential PET-OMat", "slab": {"atoms": 66, "thickness_A": 16.6, "surface_cell": {"a": 8.87, "b": 9.25, "gamma": 73.7}}}, "values": {"mean_surface_energy_J_per_m2": null, "ionisation_energy_eV": null, "electron_affinity_eV": null}, "ground_state": {"method": "r²SCAN", "program": "dft", "energy_above_hull_meV_per_atom": 49, "magnetic_order": "none"}, "notes_on_the_results": {"notes": ["As cut, the slab has an electric field inside, from a polar cut or from charge that passes between its sides, and it wasn't relaxed. Another termination of this face needn't have one. Such a field tilts a slab's levels, and makes its energy depend on its thickness. So its figures are unreliable, and none is given as a value."], "on_the_method": {"known_error": "None applies, since it gives no value."}}, "run_times": {"this_property": ["The learned potential PET-OMat, first guess at the structure, which DFT may not use (11 atoms): 10 s on 4 vCPUs (AMD EPYC).", "The learned potential PET-OMat, screening and relaxations of candidate slabs, 5 runs (at most 128 atoms): from 65 s (1 face) to 5.3 min (13 faces) on 16 vCPUs (AMD EPYC), summing to 10 min.", "r²SCAN single point, 34 runs: from 13 s (22 atoms, 120 k-points) to 5.8 min (110 atoms, 28 k-points, cell with vacuum) on 16 vCPUs (AMD EPYC), summing to 50 min.", "r²SCAN single point, 7 runs: from 35 s (11 atoms, 320 k-points) to 72 s (11 atoms, 208 k-points) on 4 vCPUs, summing to 5.5 min.", "r²SCAN relaxation in a fixed cell, 7 runs (cell with vacuum): from 39 s (22 atoms, 18 k-points, 8 steps) to 8.4 min (110 atoms, 6 k-points, 13 steps) on 16 vCPUs (AMD EPYC), summing to 17 min.", "r²SCAN single point with band energies, 3 runs (cell with vacuum): from 62 s (33 atoms, 24 k-points, bands at 24 k-points) to 6.3 min (110 atoms, 12 k-points, bands at 17 k-points) on 16 vCPUs (AMD EPYC), summing to 8.5 min.", "r²SCAN single point with band energies, 2 runs (11 atoms, bands at 1 k-point): 23 s (96 k-points) and 25 s (80 k-points) on 4 vCPUs (AMD EPYC).", "HSE06 single point with band energies (11 atoms, 80 k-points, bands at 5 k-points): 1.8 min on 16 vCPUs (AMD EPYC).", "HSE06 single point, 2 runs (22 atoms, 10 k-points, cell with vacuum): 10 to 12 min each on 16 vCPUs (AMD EPYC).", "Together these used 30 vCPU-hours.", "These runs were for 11 cuts of its faces together."]}}